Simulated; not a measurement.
{"formula": "Zr6ZnS2", "space_group": "Pnnm", "property": "orbital make-up of the electronic states", "method": {"name": "r²SCAN, with Löwdin's projections of the states", "program": "our DFT code", "known_error": "In our tests on 61 crystals, our DFT code and VASP agreed within 0.05 eV on a centre and 1 point on a share nine times in ten, but another choice of orbitals often changes a share by 10 to 60% of itself, and typically moves a centre by 0.1 eV, or by 0.3 for an early metal's d and 0.7 for a metal's p."}, "notes": ["Our DFT code projects the states on free atoms' orbitals, made orthogonal by Löwdin's method, and our own script averages over energy, so counts and shares are approximate.", "A shell's centre is the mean energy of the middle 80% of its filled states, over all its element's atoms, and its marks are the means around their 10% and 90% points. Its count includes its share of the bonds, so a formally empty shell has one too.", "In our tests against measurement (in arXiv:1505.05245 and arXiv:2007.11150), r²SCAN put the d states of Zn and Cd 1.6 to 3.2 eV too high.", "Energies are from the Fermi level, and states are counted down to −17 eV. A shell may have gaps between its marks, so its centre is a mean and needn't be a level. Weight in a distant band can pull a mark far out, and the centre too.", "Densities of states are of both spins, and are converged to about 5%, except beside narrow peaks and in dips. Those at the Fermi level are averaged over about 0.1 eV, so beside a steep edge they take in its tail.", "The rest of the states lies in shells that aren't named, such as most elements' outer s, or in no orbital, as between the atoms. Most metals' empty p shells aren't projected on, so their neighbours' counts and shares take in part of that weight."], "structure": {"cell": {"a": 12.641, "b": 15.407, "c": 3.603}, "sites": [["Zr", "4g", 0.0223, 0.1058, 0], ["Zr", "4g", 0.0847, 0.5753, 0], ["Zr", "4g", 0.3153, 0.7143, 0], ["Zr", "4g", 0.3412, 0.4732, 0], ["Zr", "4g", 0.3845, 0.9142, 0], ["Zr", "4g", 0.4067, 0.2486, 0], ["Zn", "4g", 0.2532, 0.0917, 0], ["S", "4g", 0.0566, 0.2878, 0], ["S", "4g", 0.189, 0.8491, 0]], "relaxed_in": "r²SCAN", "starting_structure": "a guess, made by putting other elements into another crystal's structure, and relaxing or resizing it with learned potentials"}, "values": {"filled_shells": {"Zr 4d": {"electrons_per_atom": 3.2, "centre_eV": -1.67, "lower_mark_eV": -5.8, "upper_mark_eV": -0.2}, "Zn 3d": {"electrons_per_atom": 9.9, "centre_eV": -7.13, "lower_mark_eV": -7.2, "upper_mark_eV": -7.0}, "S 3p": {"electrons_per_atom": 4.5, "centre_eV": -5.71, "lower_mark_eV": -6.7, "upper_mark_eV": -4.0}}, "states_at_the_fermi_level_per_eV_per_atom": 0.69, "mean_states_per_eV_per_atom_in_ranges_from_the_fermi_level": {"−1.5 to 0 eV": 0.99, "−0.3 to 0 eV": 1.03, "0 to 0.3 eV": 0.65, "0 to 1.5 eV": 0.61}, "shares_at_the_fermi_level_percent": {"Zr 4d": 89, "S 3p": 2, "the rest": 9}, "states_at_the_fermi_level_per_eV_per_atom_of_its_element": {"Zr 4d": 0.92, "Zn 3d": 0.029, "S 3p": 0.05}}, "ground_state": {"method": "r²SCAN", "program": "our DFT code", "energy_above_hull_meV_per_atom": 0, "magnetic_order": "none"}, "notes_on_the_results": {"notes": ["Within 1.5 eV of the Fermi level the density of states, per eV and atom and averaged over about 0.1 eV, is highest (1.19) at −1.10 eV. It stays above half of that from −1.98 to +0.78 eV, which reaches beyond those 1.5 eV. Within 1.5 eV of the Fermi level it is lowest (0.47) at +0.95 eV."]}, "run_times": {"this_property": ["Our DFT code, r²SCAN single point with density of states (36 atoms, 90 k-points, 540-point k-mesh for the density of states): 5.8 min on 16 vCPUs (Intel Xeon)."]}}